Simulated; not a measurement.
{"material": "amorphous SiO₂/largely crystalline HfO₂ with an oxide layer of 75% V and 25% Ge", "family": "dipole layers between amorphous silica and largely crystalline hafnia", "design": {"dopant": "Ge", "codopant": "V", "share": 75}, "added_cations_1e14_per_cm2": {"Ge": 1.81, "V": 5.44}, "method": "Learned potentials made this structure. NEP89 quenched the two films, and PET-MAD relaxed them, and then, with every mass set to 25 u, melted the middle of the stack at 5000 K, held it at 3200 K for 4.5 ps, cooled it to 1400 K in 9 ps and then to 100 K, and relaxed it. r²SCAN at 500 eV (PAW, Γ point, dipole correction) then relaxed it for up to 12 steps, towards 0.12 eV/Å. Atoms tagged 0 stayed where the potentials put them, and those tagged 2 moved as one body. The undoped stacks' and crystalline oxides' values were calculated beforehand in the DFT code, with the same PAW files. A threshold shift is the vacuum step of a blank, which is the same stack with a layer of HfO₂, less this stack's.", "check_against_measurements": "This method missed its check: for six elements, differences between mean shifts were 0.32 V off, where 0.25 was allowed and predicting no change gives 0.44. That supports a large change's direction, and not its size. The other quantities are unchecked. No measured shift was compared for Ge. No measured shift was compared for V.", "limits": "There is no silicon channel, gate metal or fixed charge, and the layer was put at the interface by hand. The potentials have no explicit long-range electrostatics. PET-MAD's energies favour large dipoles more than r²SCAN's do, so it probably exaggerates differences between layers. The slab's free faces can set its gap. The melt's height is fixed by an assumed volume for each oxide, which the added thickness mostly repeats.", "note": "This is one small glass. Its step scatters from glass to glass by 0.6 to 1.2 V, depending on the layer, so only the mean of many is a prediction. A state's shares are as the DFT code divides it among the atoms, and another division would give other shares.", "zero_of_the_shifts": "The blank only adds HfO₂ to HfO₂, which should shift nothing, yet its vacuum step lies 0.26 ± 0.05 V from that of the stack with no layer, for an unknown cause. So the zero of these shifts is unsure by about that much, and those from the blank were mostly more negative than the measured ones.", "threshold_shift_of_all_cells_V": {"mean": -0.283, "standard_error": 0.065, "cells": 126, "mean_from_the_stack_with_no_layer": -0.012}, "r2SCAN": {"vacuum_step_hafnia_less_silica_eV": -2.032, "slab_gap_eV": 2.048, "highest_filled_state_shares": {"Si": 0.01, "O": 0.95, "Hf": 0.03, "V": 0.0, "Ge": 0.01}, "lowest_empty_state_shares": {"Si": 0.0, "O": 0.26, "Hf": 0.03, "V": 0.7, "Ge": 0.0}, "threshold_shift_V": 0.12, "largest_force_left_eV_per_angstrom": 0.108, "dopants": {"Ge": {"effective_coordination_number": 4.37, "oxygen_bond_angstrom": 1.791, "share_of_its_oxygens_on_Si": 0.44, "share_of_its_oxygens_on_Hf": 0.44}, "V": {"effective_coordination_number": 3.79, "oxygen_bond_angstrom": 1.715, "share_of_its_oxygens_on_Si": 0.09, "share_of_its_oxygens_on_Hf": 0.73}}, "Si_O_Si_bridges": 44, "oxygens_on_one_Si": 8, "O_O_bonds": 0}, "structure_from_the_learned_potentials": {"cell_angstrom": [10.5, 10.5, 30.0], "elements": "Si Si O O O O Si Si O Si Si Si O O Si O O O O O Si Si Si O Si Si O O Si Si O Si O O O O O Si Si O O O O O O O O O O O Si O Si O O O Si O O O Si O O O O O O O O Si Si O O O O O O O O Hf Hf O Hf Hf O O Hf O O Hf Hf O O O Hf O O O O O O O Hf O O Hf Hf Hf Hf O O Hf Hf O O O Hf Hf O O O O O O Hf O O Hf Hf O O O O Hf O O Hf O O O Hf O Hf O V Ge O V O O O V O O O V O O O O O V O V Ge O O O O O O", "tags": "010100010111011111010101011000001110111100011011101101011010000110011010122222112222222112211212121211111112222112212221112122121212211111221111111111111111111111111111111", "positions_angstrom": [[0.085, 1.847, 6.312], [0.966, 8.039, 9.241], [5.733, 1.923, 8.974], [1.813, 2.411, 11.106], [9.48, 2.924, 5.681], [9.494, 8.159, 6.252], [8.336, 3.964, 6.308], [1.178, 8.753, 12.097], [6.788, 7.422, 6.022], [3.325, 2.966, 11.377], [6.947, 1.848, 10.03], [4.342, 0.397, 12.836], [6.843, 3.628, 5.733], [2.553, 7.819, 12.076], [4.011, 8.272, 11.441], [3.344, 4.309, 12.288], [5.171, 7.654, 12.359], [10.311, 8.031, 12.672], [8.656, 5.58, 6.203], [7.713, 7.341, 13.128], [0.212, 9.227, 6.603], [0.382, 3.152, 11.409], [4.4, 2.756, 8.58], [8.655, 4.175, 12.615], [8.275, 7.118, 6.684], [8.792, 6.954, 9.728], [0.994, 8.98, 10.525], [4.267, 8.167, 5.241], [3.259, 9.254, 5.991], [3.869, 7.798, 8.359], [1.657, 8.867, 5.88], [5.261, 3.991, 5.994], [7.528, 1.869, 13.466], [8.267, 5.579, 10.362], [4.877, 8.535, 15.399], [4.216, 2.88, 5.369], [3.97, 9.878, 11.651], [7.196, 0.496, 12.713], [6.247, 6.646, 12.982], [3.822, 3.389, 9.911], [1.594, 2.156, 5.763], [10.28, 0.24, 6.116], [2.362, 7.375, 8.787], [4.47, 7.984, 9.879], [1.276, 10.204, 12.75], [8.092, 7.309, 8.304], [8.354, 1.538, 9.289], [4.212, 1.853, 12.142], [7.017, 3.307, 10.694], [3.715, 9.208, 7.561], [7.616, 4.575, 11.468], [8.489, 8.166, 10.761], [5.203, 6.975, 5.92], [6.325, 5.331, 12.081], [8.313, 3.641, 7.888], [8.355, 9.866, 12.81], [8.736, 8.35, 12.363], [0.012, 2.103, 7.914], [10.387, 6.843, 9.414], [4.516, 6.73, 7.36], [3.172, 1.799, 6.04], [5.078, 5.465, 5.294], [3.427, 1.845, 7.651], [0.77, 4.545, 12.156], [10.025, 3.422, 10.069], [3.462, 0.288, 5.484], [4.916, 3.97, 7.606], [5.804, 0.018, 13.402], [6.792, 0.706, 11.149], [9.313, 2.744, 8.782], [2.009, 4.396, 13.212], [0.502, 9.185, 8.222], [9.851, 1.642, 14.866], [4.298, 4.452, 22.947], [1.822, 2.697, 24.704], [4.63, 6.202, 24.758], [9.88, 2.695, 24.759], [1.822, 6.199, 24.705], [2.434, 1.576, 16.396], [9.003, 3.849, 17.099], [3.188, 9.699, 23.231], [7.07, 9.7, 24.703], [5.776, 7.948, 24.333], [0.524, 4.444, 24.334], [4.298, 0.95, 22.947], [1.77, 7.95, 22.746], [0.523, 7.946, 24.333], [3.079, 9.613, 21.098], [3.339, 9.655, 17.105], [0.526, 0.945, 24.334], [8.438, 9.698, 23.231], [1.399, 2.448, 19.366], [0.939, 4.47, 16.401], [9.55, 0.946, 22.946], [1.944, 3.179, 17.567], [7.021, 7.945, 22.746], [3.418, 0.381, 14.225], [1.822, 9.697, 24.704], [0.001, 7.293, 15.584], [7.072, 6.201, 24.706], [8.035, 2.716, 21.189], [0.47, 8.975, 17.822], [6.936, 4.305, 20.547], [6.092, 9.434, 17.865], [2.318, 7.214, 16.446], [1.573, 8.23, 20.544], [1.827, 4.318, 20.617], [3.187, 6.201, 23.232], [5.773, 0.948, 24.334], [4.63, 9.698, 24.758], [7.068, 2.697, 24.703], [4.372, 9.418, 19.107], [10.156, 0.426, 18.255], [9.881, 6.196, 24.756], [1.77, 4.448, 22.748], [1.109, 9.928, 15.421], [8.437, 2.695, 23.232], [8.438, 6.196, 23.231], [4.628, 2.702, 24.759], [8.281, 9.662, 21.172], [3.034, 2.806, 21.198], [8.073, 7.896, 18.879], [9.548, 4.444, 22.947], [8.745, 9.949, 17.034], [3.188, 2.7, 23.231], [7.02, 0.948, 22.747], [5.117, 1.097, 16.577], [5.773, 4.45, 24.335], [1.044, 1.157, 14.057], [7.018, 4.45, 22.748], [7.98, 6.162, 20.956], [1.77, 0.95, 22.746], [9.549, 7.947, 22.944], [7.034, 8.137, 20.644], [5.273, 7.583, 19.875], [10.359, 4.617, 20.259], [7.271, 0.906, 20.607], [2.677, 6.188, 20.988], [4.299, 7.95, 22.945], [9.88, 9.696, 24.758], [2.314, 1.001, 20.527], [9.809, 5.706, 17.858], [4.028, 6.151, 19.091], [5.869, 9.94, 20.436], [7.602, 8.782, 17.469], [1.261, 6.017, 15.657], [2.865, 7.962, 19.088], [1.067, 8.524, 16.335], [6.092, 2.28, 19.441], [4.866, 6.453, 17.282], [5.738, 6.17, 14.472], [9.465, 5.857, 19.504], [8.613, 0.89, 19.199], [2.052, 5.698, 14.158], [2.431, 4.824, 18.748], [5.588, 7.192, 15.873], [5.143, 4.866, 20.066], [6.945, 3.096, 17.062], [4.177, 3.338, 17.568], [1.894, 2.989, 14.008], [10.304, 2.347, 17.467], [3.645, 0.394, 16.038], [3.688, 0.781, 19.166], [5.58, 2.431, 17.754], [8.948, 2.838, 13.816], [8.764, 3.994, 15.209], [10.217, 2.142, 12.517], [7.309, 7.62, 16.22], [0.794, 10.218, 19.95], [8.016, 4.594, 18.914], [10.406, 7.206, 20.101]]}, "structure_after_r2SCAN": {"cell_angstrom": [10.5, 10.5, 30.0], "elements": "Si Si O O O O Si Si O Si Si Si O O Si O O O O O Si Si Si O Si Si O O Si Si O Si O O O O O Si Si O O O O O O O O O O O Si O Si O O O Si O O O Si O O O O O O O O Si Si O O O O O O O O Hf Hf O Hf Hf O O Hf O O Hf Hf O O O Hf O O O O O O O Hf O O Hf Hf Hf Hf O O Hf Hf O O O Hf Hf O O O O O O Hf O O Hf Hf O O O O Hf O O Hf O O O Hf O Hf O V Ge O V O O O V O O O V O O O O O V O V Ge O O O O O O", "tags": "010100010111011111010101011000001110111100011011101101011010000110011010122222112222222112211212121211111112222112212221112122121212211111221111111111111111111111111111111", "positions_angstrom": [[0.085, 1.847, 6.312], [0.98, 8.055, 9.245], [5.733, 1.923, 8.974], [1.81, 2.514, 11.195], [9.48, 2.924, 5.681], [9.494, 8.159, 6.252], [8.336, 3.964, 6.308], [1.204, 8.842, 12.084], [6.788, 7.422, 6.022], [3.33, 3.081, 11.389], [6.936, 1.885, 10.047], [4.347, 0.53, 12.868], [6.843, 3.628, 5.733], [2.578, 7.905, 12.121], [4.032, 8.347, 11.468], [3.321, 4.436, 12.291], [5.208, 7.714, 12.367], [10.325, 8.136, 12.653], [8.656, 5.58, 6.203], [7.75, 7.374, 13.123], [0.212, 9.227, 6.603], [0.365, 3.268, 11.409], [4.4, 2.756, 8.58], [8.646, 4.229, 12.62], [8.275, 7.118, 6.684], [8.792, 6.992, 9.733], [1.051, 9.026, 10.507], [4.267, 8.167, 5.241], [3.259, 9.254, 5.991], [3.869, 7.798, 8.359], [1.657, 8.867, 5.88], [5.261, 3.991, 5.994], [7.543, 1.918, 13.516], [8.256, 5.63, 10.384], [4.616, 8.543, 15.243], [4.216, 2.88, 5.369], [3.996, 9.954, 11.731], [7.18, 0.558, 12.755], [6.274, 6.698, 12.998], [3.807, 3.422, 9.899], [1.594, 2.156, 5.763], [10.28, 0.24, 6.116], [2.362, 7.375, 8.787], [4.445, 8.046, 9.897], [1.305, 10.306, 12.713], [8.092, 7.309, 8.304], [8.357, 1.56, 9.339], [4.231, 1.97, 12.139], [7.003, 3.354, 10.696], [3.715, 9.208, 7.561], [7.6, 4.622, 11.474], [8.489, 8.222, 10.753], [5.203, 6.975, 5.92], [6.314, 5.367, 12.116], [8.313, 3.641, 7.888], [8.318, 9.908, 12.828], [8.742, 8.412, 12.352], [0.012, 2.103, 7.914], [10.39, 6.874, 9.455], [4.516, 6.73, 7.36], [3.172, 1.799, 6.04], [5.078, 5.465, 5.294], [3.427, 1.845, 7.651], [0.748, 4.676, 12.139], [10.034, 3.47, 10.048], [3.462, 0.288, 5.484], [4.916, 3.97, 7.606], [5.783, 0.137, 13.483], [6.763, 0.773, 11.199], [9.313, 2.744, 8.782], [1.98, 4.565, 13.212], [0.502, 9.185, 8.222], [9.891, 1.75, 14.882], [3.962, 4.991, 22.999], [1.485, 3.236, 24.757], [4.294, 6.741, 24.811], [9.544, 3.234, 24.811], [1.485, 6.738, 24.758], [2.24, 1.916, 16.492], [8.852, 4.33, 17.094], [2.851, 10.238, 23.284], [6.734, 10.24, 24.755], [5.439, 8.487, 24.385], [0.188, 4.983, 24.386], [3.962, 1.489, 23.0], [1.434, 8.489, 22.798], [0.187, 8.484, 24.385], [2.747, 10.135, 21.158], [3.371, 10.04, 17.052], [0.19, 1.484, 24.387], [8.102, 10.237, 23.284], [1.127, 3.032, 19.42], [0.73, 4.844, 16.443], [9.214, 1.485, 22.999], [1.789, 3.61, 17.631], [6.684, 8.484, 22.798], [3.391, 0.691, 14.248], [1.485, 10.236, 24.757], [-0.08, 7.608, 15.474], [6.736, 6.74, 24.758], [7.692, 3.254, 21.21], [0.264, 9.439, 17.682], [6.729, 4.924, 20.598], [5.864, 9.869, 17.887], [2.168, 7.474, 16.531], [1.362, 8.675, 20.58], [1.548, 4.842, 20.642], [2.851, 6.74, 23.284], [5.437, 1.487, 24.386], [4.293, 10.237, 24.811], [6.732, 3.236, 24.756], [4.123, 9.93, 19.12], [9.858, 0.85, 18.209], [9.545, 6.735, 24.809], [1.434, 4.987, 22.801], [1.218, 10.133, 15.325], [8.101, 3.234, 23.285], [8.102, 6.735, 23.284], [4.291, 3.241, 24.812], [7.975, 10.194, 21.224], [2.72, 3.308, 21.258], [7.802, 8.316, 18.92], [9.212, 4.983, 23.0], [8.464, 10.355, 17.03], [2.851, 3.24, 23.284], [6.684, 1.486, 22.8], [4.973, 1.621, 16.55], [5.436, 4.988, 24.387], [1.041, 1.329, 13.948], [6.682, 4.989, 22.801], [7.709, 6.723, 21.052], [1.434, 1.49, 22.799], [9.212, 8.486, 22.997], [6.76, 8.662, 20.683], [5.013, 8.088, 19.896], [10.106, 5.232, 20.3], [6.993, 1.428, 20.606], [2.378, 6.738, 21.036], [3.963, 8.489, 22.997], [9.544, 10.235, 24.81], [1.981, 1.505, 20.547], [9.64, 6.245, 17.846], [3.81, 6.638, 19.066], [5.588, 10.466, 20.454], [7.339, 9.18, 17.474], [1.165, 6.322, 15.61], [2.631, 8.464, 19.084], [0.956, 8.817, 16.302], [5.816, 2.68, 19.31], [4.751, 6.718, 17.313], [5.801, 6.259, 14.516], [9.222, 6.442, 19.458], [8.329, 1.322, 19.204], [2.011, 5.874, 14.172], [2.222, 5.31, 18.791], [5.456, 7.35, 15.838], [4.917, 5.353, 20.077], [6.749, 3.744, 17.037], [3.923, 3.831, 17.525], [1.845, 3.189, 14.047], [10.032, 2.785, 17.52], [3.509, 0.85, 16.054], [3.312, 1.244, 19.161], [5.394, 2.997, 17.67], [8.932, 2.921, 13.854], [8.72, 4.107, 15.216], [10.195, 2.25, 12.511], [7.098, 8.013, 16.225], [0.508, 10.739, 19.874], [7.82, 5.165, 18.954], [10.133, 7.808, 20.085]]}, "run_times": ["melt and quench of 2 cells with the learned potential PET-MAD, 64 runs (171 atoms): 2,425 to 5,981 s each on 4 vCPUs (AMD EPYC, Intel Xeon).", "r²SCAN relaxation, 128 runs (171 atoms): 120 to 1,253 s each on 16 vCPUs (AMD EPYC, Intel Xeon).", "HSE06 single point, 4 runs (171 atoms): 640 to 1,909 s each on 16 vCPUs (AMD EPYC, Intel Xeon)."]}